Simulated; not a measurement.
{"formula": "Ag2CdSnS4", "space_group": "Pc", "property": "refractive index and optical absorption", "method": {"name": "r²SCAN+rVV10 by independent particles, moved to HSE06's gap, without excitons, local fields, phonons or spin–orbit coupling", "program": "dft", "known_error": "In our tests on 54 crystals with direct gaps over 1.2 eV, it missed the refractive index measured below the gap by 3% on average, while Abbe numbers were about a quarter too high, and absorption near the edge was often only half the measured."}, "notes": ["The onsets share the error of HSE06's gap. In our tests on 80 compounds of Cu or Ag, HSE06 missed the measured gap by 0.35 eV on average, and was usually too narrow.", "The remaining notes are on the crystal's structure and ground state.", "r²SCAN+rVV10 puts Cu's and Ag's filled d levels too high, so such a compound's gap is typically 0.6 to 1.1 eV too narrow, and can close."], "structure": {"cell": {"a": 6.728, "b": 7.04, "c": 10.606, "beta": 129.48}, "sites": [["Ag", "2a", 0, 0.1572, 0], ["Ag", "2a", 0.2645, 0.3289, 0.7529], ["Cd", "2a", 0.7484, 0.3238, 0.2454], ["Sn", "2a", 0.4995, 0.1747, 0.4987], ["S", "2a", 0.1365, 0.3309, 0.2557], ["S", "2a", 0.3747, 0.1468, 0.997], ["S", "2a", 0.6279, 0.333, 0.7424], ["S", "2a", 0.8595, 0.178, 0.5009]], "relaxed_in": "r²SCAN+rVV10", "starting_structure": "a calculated one from the Open Quantum Materials Database"}, "values": {"refractive_index_at_long_wavelengths": 2.49, "electronic_permittivity": 6.22, "refractive_index_at_589_nm": 2.7, "refractive_index_at_589_nm_by_polarisation": {"along b": 2.67, "at 29° from c": 2.69, "at 11° from a": 2.74}, "birefringence_at_long_wavelengths": 0.029, "birefringence_at_589_nm": 0.075, "abbe_number": null, "onset_of_direct_absorption_at_1_per_μm_eV": 1.63, "onset_above_band_gap_eV": 0.04, "onset_of_direct_absorption_at_10_per_μm_eV": 2.8, "direct_absorption_at_589_nm_per_μm": 5.9, "efficiency_of_an_ideal_solar_cell_0.5_μm_thick_by_direct_absorption_percent": 29.1}, "ground_state": {"method": "r²SCAN+rVV10", "program": "dft", "energy_above_hull_meV_per_atom": 6, "magnetic_order": "none"}, "notes_on_the_results": {"notes": ["Every transition is moved up by 0.69 eV, which makes the least direct gap 1.58 eV, as in HSE06. That is also its band gap.", "The transition across r²SCAN+rVV10's least direct gap, at Γ, is allowed: its Kane energy 2|p|²/m is 3.5 eV, as a mean over polarisations. That is summed over the 2 transitions within about 0.03 eV of the lowest. Another strong transition lies only 0.09 eV higher, and isn't counted.", "Some polarisation reaches 1 per μm at 1.60 eV, and at 1.68 eV all of them do, a spread of 0.08 eV.", "Up to 9 eV, the mean ε₂, smoothed, has peaks of 2.9 at 3.4 eV, 6.3 at 5.3 eV and 7.3 at 7.5 eV.", "Light of 589 nm lies above the direct gap, so the index there is the real part of a complex one, which we haven't tested and which can change fast with the wavelength. The mean index doesn't rise from 656 nm to 486, where it is 2.74 and 2.69, so it has no Abbe number.", "Sunlight (AM1.5G) offers 26.0 mA/cm² above the band gap of 1.58 eV, of which a film 500 nm thick on a mirror, with no reflection at its front, absorbs 24.6. With only the radiative loss of a perfect absorber with that gap, a film's efficiency would be 29.1%."]}, "run_times": {"this_property": ["HSE06 single point (16 atoms, 54 k-points): 93 s on 32 vCPUs (AMD EPYC).", "r²SCAN+rVV10 single point with independent-particle optics, 2 runs (16 atoms, 96 k-points): 44 s (1 k-point for the optics, 24 empty bands) and 9.9 min (72 empty bands) on 16 vCPUs (AMD EPYC).", "Together these used 3.7 vCPU-hours."]}}